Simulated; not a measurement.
{"formula": "Pd5RhTe12", "space_group": "C2/m", "property": "orbital make-up of the electronic states", "method": {"name": "r²SCAN+rVV10, with Löwdin's projections of the states", "program": "our DFT code", "known_error": "In our tests on 61 crystals, our DFT code and VASP agreed within 0.05 eV on a centre and 1 point on a share nine times in ten, but another choice of orbitals often changes a share by 10 to 60% of itself, and typically moves a centre by 0.1 eV, or by 0.3 for an early metal's d and 0.7 for a metal's p."}, "notes": ["Our DFT code projects the states on free atoms' orbitals, made orthogonal by Löwdin's method, and our own script averages over energy, so counts and shares are approximate.", "A shell's centre is the mean energy of the middle 80% of its filled states, over all its element's atoms, and its marks are the means around their 10% and 90% points. Its count includes its share of the bonds, so a formally empty shell has one too.", "Energies are from the Fermi level, and states are counted down to −12 eV, or −17 for Te 5s and Te 5p. A shell may have gaps between its marks, so its centre is a mean and needn't be a level. Weight in a distant band can pull a mark far out, and the centre too.", "Densities of states are of both spins, and are converged to about 5%, except beside narrow peaks and in dips. Those at the Fermi level are averaged over about 0.1 eV, so beside a steep edge they take in its tail.", "The rest of the states lies in shells that aren't named, such as most elements' outer s, or in no orbital, as between the atoms. Most metals' empty p shells aren't projected on, so their neighbours' counts and shares take in part of that weight.", "These states are calculated without spin–orbit coupling, which would split Te 5p."], "structure": {"cell": {"a": 6.931, "b": 12.007, "c": 11.266, "beta": 101.6}, "sites": [["Pd", "2a", 0, 0, 0], ["Pd", "4g", 0, 0.3336, 0], ["Pd", "4h", 0, 0.1666, 0.5], ["Rh", "2d", 0, 0.5, 0.5], ["Te", "4i", 0.1317, 0, 0.3774], ["Te", "4i", 0.2925, 0, 0.8732], ["Te", "8j", 0.1242, 0.3359, 0.3775], ["Te", "8j", 0.2081, 0.1663, 0.126]], "relaxed_in": "r²SCAN+rVV10", "starting_structure": "a calculated one from the Alexandria database"}, "values": {"filled_shells": {"Pd 4d": {"electrons_per_atom": 9.1, "centre_eV": -3.96, "lower_mark_eV": -5.4, "upper_mark_eV": -2.3}, "Rh 4d": {"electrons_per_atom": 8.3, "centre_eV": -2.77, "lower_mark_eV": -5.0, "upper_mark_eV": -1.1}, "Te 5s": {"electrons_per_atom": 1.9, "centre_eV": -11.62, "lower_mark_eV": -12.7, "upper_mark_eV": -7.1}, "Te 5p": {"electrons_per_atom": 4.1, "centre_eV": -3.28, "lower_mark_eV": -5.7, "upper_mark_eV": -0.9}}, "states_at_the_fermi_level_per_eV_per_atom": 0.39, "mean_states_per_eV_per_atom_in_ranges_from_the_fermi_level": {"−1.5 to 0 eV": 0.55, "−0.3 to 0 eV": 0.33, "0 to 0.3 eV": 0.43, "0 to 1.5 eV": 0.58}, "shares_at_the_fermi_level_percent": {"Te 5p": 71, "Pd 4d": 18, "Rh 4d": 4, "Te 5s": 3, "the rest": 4}, "states_at_the_fermi_level_per_eV_per_atom_of_its_element": {"Pd 4d": 0.25, "Rh 4d": 0.25, "Te 5s": 0.019, "Te 5p": 0.42}}, "ground_state": {"method": "r²SCAN+rVV10", "program": "our DFT code", "energy_above_hull_meV_per_atom": 30, "magnetic_order": "none"}, "notes_on_the_results": {"notes": ["Within 1.5 eV of the Fermi level the density of states, per eV and atom and averaged over about 0.1 eV, is highest (0.92) at −1.45 eV. Within 1.5 eV of the Fermi level it is lowest (0.29) at −0.30 eV."]}, "run_times": {"this_property": ["Our DFT code, r²SCAN+rVV10 single point with density of states (18 atoms, 144 k-points, 726-point k-mesh for the density of states): 2.8 min on 16 vCPUs (Intel Xeon)."]}}